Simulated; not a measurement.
{"formula": "Na2AgPuBr6", "space_group": "P2_1/c", "property": "Bader charges", "method": {"name": "r²SCAN+U (U = 1 eV on Pu), with Bader's analysis of the density", "program": "our DFT code", "known_error": "In our tests on over 100 crystals, our DFT code's and VASP's mean charges of an element differed by 0.01 e in the median, and by about 0.3 e at most, in perchlorates, where our DFT code's match a calculation with all the electrons."}, "notes": ["A Bader charge is not an oxidation state: in a salt it's usually smaller, and in an alloy it also counts how the atoms share the space.", "Our own script averages the atoms' charges, and gives any maximum of the density on a bond between two like atoms of a non-metal or metalloid to those atoms.", "The values leave out spin–orbit coupling.", "The remaining notes are on the crystal's structure and ground state.", "r²SCAN+U can choose the wrong magnetic order, or give one to a crystal that really has none."], "caution": "The crystal's structure or ground state is in some doubt; see the notes after the results.", "values": {"mean_charges_e": {"Na": 0.89, "Ag": 0.56, "Pu": 1.93, "Br": -0.71}, "mean_basin_volumes_Å3": {"Na": 10.7, "Ag": 20.6, "Pu": 21.4, "Br": 39.2}}, "structure": {"cell": {"a": 7.146, "b": 7.701, "c": 12.755, "beta": 121.78}, "sites": [["Na", "4e", 0.1983, 0.0967, 0.7382], ["Ag", "2a", 0, 0, 0], ["Pu", "2d", 0.5, 0, 0.5], ["Br", "4e", 0.1023, 0.1843, 0.428], ["Br", "4e", 0.2447, 0.6815, 0.4216], ["Br", "4e", 0.4055, 0.0588, 0.2533]], "relaxed_in": "r²SCAN+U (U = 1 eV on Pu)", "starting_structure": "a calculated one from the Alexandria database"}, "ground_state": {"method": "r²SCAN+U", "program": "our DFT code", "energy_above_hull_meV_per_atom": 21, "magnetic_order": "ferromagnetic", "kind_of_order_is_decided_in_this_method": false}, "notes_on_the_results": {"notes": ["The remaining notes are on the crystal's structure and ground state.", "The ground state's moments on plutonium are the spins alone, without the orbital moments that spin–orbit coupling brings. The real moments on plutonium, and their order, may be quite different, or they may vanish.", "The magnetic order is undecided, since the lowest states are too close to rank with confidence. The spins lie 7.1 Å or more apart and hardly couple, so they would be paramagnetic at all but the lowest temperatures.", "The gap depends on the order: in r²SCAN+U and on the same k-points, another state, with opposed spins and no net moment, has a gap that is 0.11 eV wider."]}, "run_times": {"this_property": ["Our DFT code, r²SCAN+U single point with Bader charges (20 atoms, 72 k-points, spin-polarised): 95 s on 16 vCPUs (Intel Xeon)."]}}